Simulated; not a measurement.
{"property": "core-level binding energies and their shifts (XPS)", "surface": "bare Ru(0001)", "species": "SiH2 (silylene), adsorbed whole. Its Si is bonded to 3 Ru of the surface; 1 of its H is bonded to 1 Ru of the surface.", "structure_from": "r²SCAN+rVV10 in our DFT code relaxed it, after a search with a learned potential. It's the lowest structure found in which the adsorbate stays whole, but the search also met a lower product of a reaction. In that functional it lies at -5.06 eV from the clean slab and the free adsorbate.", "series": ["Core levels after adsorption of SiHx on bare Ru(0001), changing the number of H", "Core levels after adsorption of SiH2 on the close-packed faces of bare metals, changing the metal", "Core levels after adsorption of SiH2 on the metals, nitrides and oxides that meet in selective deposition, changing the surface", "Core levels after adsorption of SiH2 on Ru(0001), changing how the surface is ended"], "slab": "The slab was cut from the bulk crystal, with 4 atomic layers. The lowest 2 are held at the bulk's places. Here its cell has 64 Ru, Si and 2 H in all, on 1.01 nm², which makes 0.99 of the added species per nm².", "definition": "A binding energy is the energy that takes one electron out of that atom's core shell, with the other electrons relaxed and the nuclei held, as in the main line of an X-ray photoelectron spectrum (XPS). It counts from the Fermi level. For a shift from a gas, the clean face's work function is added. A shift is this line less the other, so that a positive one is a higher binding energy. Its initial-state part is the change in the depth of the shell's Kohn–Sham level without a hole, and its final-state part is the rest, which is negative where the hole is better screened. Satellites, multiplets and vibrations are left out.", "method": "Plane-wave PAW DFT in VASP 6.6.1, in r²SCAN, RPBE and PBEsol, all on that one structure, with a cutoff of 450 eV, real-space projectors, Gaussian smearing of 0.15 eV, a shifted 3×3 mesh, and the Coulomb kernel cut off across the vacuum. The PAW files are Ru, Si_GW and H. Each energy is the difference of two self-consistent total energies, with and without the hole (ΔSCF). The hole is spherical and has no spin, and the rest of the core is frozen. The runs have no spin. The electron goes to the Fermi level. Our own classical correction, for a charge and its mirror image with the calculated dipole, takes out the repulsion of the hole's periodic images. Charges are Bader's, from critic2, and count the hole's own. They're only a rough guide to a shift, since a hole makes its atom's basin swell, and the border between two atoms of one element moves easily. So a species' gain of Bader electrons overstates what the hole draws from the slab, most of all where its atom is bonded to the surface. A bond here is a distance within about 0.4 Å of the sum of two covalent radii. For H that is 0.3 Å, but one of the species' that bridges to the surface stays bonded until it's about a fifth further off than in the free molecule.", "scale": "The calculation gives only differences, so each functional is made to match one measured line of each element, which no shift depends on: Si 2p3/2 at 107.1 eV in SiH4 gas (our estimate from the 107.3 eV that Ozaki et al., 2016 give for Si 2p, which we take for the doublet's centre); Ru 3d5/2 at 280 eV from the Fermi level in ruthenium (as given by the X-Ray Data Booklet).", "known_errors": "Our lab check was on faces of metals, clean and with atoms or small molecules. r²SCAN missed 19 measured shifts of the substrate's own top atoms by 0.07 eV on average, or 20% of their mean size (RPBE by 0.06 eV and PBEsol by 0.06 eV), and by 0.1 at most, and had the right sign in 15 of the 15 of 0.2 eV or more. It missed 34 binding energies by 0.20 eV on average, or 0.05% (RPBE by 0.26 eV and PBEsol by 0.27 eV), and by 0.7 at most. In a change of those from one species or surface to another it missed by 0.29 eV, or 23% of the changes' mean size. That met our own marks. It had no case like this one, with such a species on this sort of substrate, so these values' errors may be larger. On the molecules by which we chose the PAW files, r²SCAN's shifts differed on average from those of all-electron PySCF, whose whole core relaxes, by 0.18 eV for Si (7%; 6 molecules; 0.11 eV in the final-state part alone) and 0.34 eV for Ru (5%; 3 molecules; 0.07 eV in the final-state part alone). In tests on Al, Cu or Ru, a line moved by 0.02 eV on average and 0.07 at most with the holes twice as far apart, at the same coverage (6 holes, in PBEsol); by 0.01 eV on average and 0.02 at most with a finer k-mesh (6 holes, in PBEsol); by 0.04 eV on average and 0.14 at most with a cutoff of 600 eV and exact projectors (6 holes, in r²SCAN). At the top of a tall species the holes' distance moved one by 0.11 eV. No thicker slab of a metal was tested. No shift of a surface species from a free molecule was checked against measurements, and such a one also has the error of the face's vacuum level. The lines are for this coverage, and include the field of the species in the other cells. In three PBEsol tests outside metals, a quarter of the coverage moved a line by 0.14 to 0.37 eV, or 14 to 27% of the species' change to the vacuum level. A line also depends on its structure: bonds 0.02 Å shorter moved one molecule's Hf 4f by 0.22 eV.", "doubts_on_the_structure": ["It counts as whole, but has 1 Si–H bond stretched by over 18%, and so has gone part of the way to a reaction."], "substrate": {"about": "Its own lines are of a hole in a supercell of 96 atoms of the bulk crystal, at the slab's calculated lattice. The scales' crystals have lattices of their own, so even a pure metal's line can differ a little from the one that sets its scale.", "binding_energy_eV": {"Ru 3d5/2": {"r²SCAN": 279.99, "RPBE": 280.0, "PBEsol": 279.99}}, "clean_face's_work_function_eV": {"r²SCAN": 5.05, "RPBE": 4.87, "PBEsol": 5.17}, "work_function_with_the_species_in_r²SCAN_eV": 4.9}, "lines": [{"line": "Si 2p3/2", "atom": "Si1", "which_is": "Si in SiH2, bonded to 2 H, and to 3 Ru of the surface", "atoms_like_it_with_itself": 1, "bond_lengths_ang": {"H": [1.49, 1.81], "surface Ru": [2.36, 2.37, 2.39]}, "height_over_the_clean_face's_outermost_heavy_atom_ang": 1.8, "binding_energy_eV": {"r²SCAN": 99.18, "RPBE": 99.25, "PBEsol": 99.32}, "shifts": [{"from": "free SiH2's Si bonded to 2 H", "eV": {"r²SCAN": -4.06, "RPBE": -4.18, "PBEsol": -3.92}, "initial-state_part_in_r²SCAN_eV": 0.35, "final-state_part_in_r²SCAN_eV": -4.41}], "in_r²SCAN": {"bader_charge_without_and_with_the_hole_e": [1.34, 0.3], "species'_gain_of_bader_electrons_with_the_hole": 1.51, "correction_for_the_hole's_images_already_included_eV": 0.0}}, {"line": "Ru 3d5/2", "atom": "Ru2", "which_is": "surface Ru bonded to H and 9 Ru, and to Si of the species", "atoms_like_it_with_itself": 1, "bond_lengths_ang": {"H": [1.69], "Ru": "2.63 to 2.76", "species Si": [2.39]}, "height_over_the_clean_face's_outermost_heavy_atom_ang": 0.1, "binding_energy_eV": {"r²SCAN": 279.81, "RPBE": 279.82, "PBEsol": 279.8}, "shifts": [{"from": "the substrate's own line", "eV": {"r²SCAN": -0.18, "RPBE": -0.18, "PBEsol": -0.19}, "initial-state_part_in_r²SCAN_eV": -0.23, "final-state_part_in_r²SCAN_eV": 0.05}], "in_r²SCAN": {"bader_charge_without_and_with_the_hole_e": [-0.1, -0.38], "correction_for_the_hole's_images_already_included_eV": 0.0}}, {"line": "Ru 3d5/2", "atom": "Ru3", "which_is": "surface Ru bonded to 9 Ru, and to Si of the species", "atoms_like_it_with_itself": 2, "bond_lengths_ang": {"Ru": "2.62 to 2.76", "species Si": [2.36]}, "height_over_the_clean_face's_outermost_heavy_atom_ang": 0.0, "binding_energy_eV": {"r²SCAN": 279.6, "RPBE": 279.6, "PBEsol": 279.6}, "shifts": [{"from": "the substrate's own line", "eV": {"r²SCAN": -0.4, "RPBE": -0.39, "PBEsol": -0.39}, "initial-state_part_in_r²SCAN_eV": -0.38, "final-state_part_in_r²SCAN_eV": -0.02}], "in_r²SCAN": {"bader_charge_without_and_with_the_hole_e": [-0.24, -0.51], "correction_for_the_hole's_images_already_included_eV": 0.0}}], "agreement_of_the_functionals": {"shifts_whose_sign_they_agree_on": 3, "shifts_whose_sign_they_disagree_on": 0, "their_mean_span": "0.10 eV, or 6% of the shifts' mean size"}, "clean_face's_top_atoms'_binding_energies_in_r²SCAN_eV": ["Ru bonded to 9 Ru, 0.0 Å deep: 279.65", "Ru bonded to 12 Ru, 2.0 Å deep: 280.16"], "structure": {"about": "In Å, with z along the outward normal. The atoms with lines are numbered, and the rest of the species and the slab's nearest atoms follow.", "cell_ang": [[10.788, 0.0, 0.0], [-5.394, 9.343, 0.0], [0.0, 0.0, 20.0]], "atoms": ["Si1 0.00 0.00 0.00", "Ru2 0.00 -1.64 -1.73", "Ru3 1.37 0.76 -1.77", "H 0.00 -1.81 -0.05", "H 0.00 0.00 1.49", "Ru -1.38 0.76 -1.77", "Ru 1.35 -0.81 -3.86", "Ru 0.00 1.52 -3.86", "Ru 2.71 1.52 -3.89", "Ru 0.00 -3.17 -3.87", "Ru -1.36 -0.81 -3.86", "Ru 4.04 0.74 -1.81", "Ru 2.69 3.08 -1.81", "Ru 1.36 -3.95 -1.81", "Ru -1.37 -3.95 -1.81", "Ru 0.00 3.09 -1.80", "Ru 2.72 -1.60 -1.80", "Ru -2.73 -1.60 -1.80"]}, "run_times": ["the ground state of a slab in VASP, in PBEsol and then RPBE and then r²SCAN (67 atoms): 1,197 s on 16 vCPUs (AMD EPYC).", "a core hole of a slab in VASP, in PBEsol and then RPBE and then r²SCAN, 3 runs (67 atoms): 984 to 2,167 s each on 16 vCPUs (AMD EPYC)."]}